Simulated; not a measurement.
{"subject": "Diffusion of one Ag adatom at a B step (with a triangular microfacet) of Re(0001)", "series": ["Adatoms at a B step (with a triangular microfacet) of Re(0001), in which the adatom changes", "Ag adatoms at a B step (with a triangular microfacet) of metals' close-packed faces, in which the substrate's metal changes"], "substrate": "The cell has Re₁₀₈ and one adatom, in 8.25 × 19.58 Å at 90°, and is 25.1 Å high. It was cut from the hcp crystal (a = 2.752 Å in r²SCAN+rVV10, and r²SCAN+rVV10's c/a of 1.618), with close-packed rows along x, and its lowest 54 atoms are held. The slab is the vicinal (1 0 -1 8) face, whose straight steps have no kinks and lie only four or five rows apart. The clean slab was relaxed in each semilocal method, also from one random shake, which found nothing lower by over 0.02 eV. No other reconstruction was tried, whatever the real face does.", "method": {"r²SCAN+rVV10": "Plane-wave PAW in the DFT code, with a cutoff of 450 eV (the middle of a smooth one), 4 × 2 k-points shifted off Γ, Gaussian smearing of 0.15 eV extrapolated to zero, and a dipole correction. Sites and saddles were run without spin, unless a test of each found a lower magnetic state. Each site and saddle is converged to 0.03 eV/Å on DFT's own forces, and each saddle's DFT curvature along its path is negative or nearly zero, unless a doubt says otherwise. Forces had an SCF tolerance of 1e-6 eV an atom, which is looser than the default. Each energy had the default, and the program's search for lower electronic states.", "PBEsol": "Converged in the same way at its own lattice constant (-0.0%), with a cutoff of 420 eV. Its points began at r²SCAN+rVV10's, and it had no search of its own for other sites or paths.", "RPBE": "Converged in the same way at its own lattice constant (+1.2%), with a cutoff of 420 eV. Its points began at r²SCAN+rVV10's, and it had no search of its own for other sites or paths.", "search": "The learned potential PET-MAD-S v1.6.0 and then PET-OMAD-S v1.0.0, corrected to this case's 46 r²SCAN+rVV10 points, proposed the structures. From 17 unlike places it found 8 sites and traced 7 paths between sites, and 3 exchanges with one surface atom, of which DFT followed the lowest if it came within about 0.6 eV of the hops. Every energy here is DFT's, but which sites a saddle joins, and the stability of each point in other directions, rest on that corrected potential. An exchange that DFT didn't follow can still end far below the adatom's lowest site.", "left_out": "The energies have no zero-point or thermal part, and no spin–orbit coupling. The cell is neutral, and the surface has no defects but those named."}, "known_errors": ["Against 5 measured barriers along steps, r²SCAN+rVV10's median error is 35% (0.27 eV), and against 10 measured Ehrlich–Schwoebel barriers it is 0.15 eV (120% of their mean size), with 0.68 eV the worst. PBEsol's are 39% and 136%, and RPBE's 30% and 98%. Always guessing the median measured value would err by 18% and 0.05 eV (44%), so both miss our marks. It was noticed afterwards that one measured descent probably counts from a trap at the step's brink. Counted so, r²SCAN+rVV10's median error falls to 0.10 eV (85%), which still misses. Real steps have kinks, at which descent can be easier. On flat faces, mostly of metals, r²SCAN+rVV10's barriers have a median error of 26% against 87 measurements, which misses our mark of 20%.", "Against 26 measured adsorption energies of metal atoms, nearly all on metals, r²SCAN+rVV10's median error is 26% (0.53 eV; always guessing the measured median gives 15%), and it binds too strongly in 21. That misses our mark of 10%.", "A harder search from other starts, begun on another potential, was made for 7 random cases of this sort (1 slower one had not ended, and may do worse). It changed none of 27 barriers by over 0.03 eV, and 1 more had a value in only one of the searches. Rearranged structures are only met by chance, and it met one over 0.1 eV below the usual search's lowest in none of those cases.", "In 4 random cases at steps, one more layer with a finer k-mesh and more vacuum changed barriers by a mean of 0.02 eV (4% of their mean size) and at most 0.05 eV, and adsorption energies by a mean of 0.01 eV (1% or less of their mean size) and at most 0.01 eV. It changed one case's Ehrlich–Schwoebel barriers by more, from +0.09 to -0.06 eV by a hop, and from -0.07 to -0.16 by exchange. Wider terraces weren't tried. "], "meanings": "An adsorption energy is from the clean slab and the free atom, and is negative where the atom binds. The terrace's hop runs along the step, between the first and second rows behind the edge's own. A barrier for descending counts from the lowest site at the brink, or from the terrace's if the brink has none. An Ehrlich–Schwoebel barrier is the descent's saddle less that of the terrace's hop. In an exchange the adatom takes the place of an atom of the edge, and pushes it out to the step's foot. Exchange on the terrace and along the foot isn't covered, though on some (100) faces it is the terrace's easier move.", "energies_eV": {"barrier for hopping on the terrace": {"r²SCAN+rVV10": 0.091, "PBEsol": 0.102, "RPBE": 0.071}, "barrier for hopping along the step's foot": {"r²SCAN+rVV10": 0.38, "PBEsol": 0.409, "RPBE": 0.327}, "barrier for descending by a hop": {"r²SCAN+rVV10": 0.309, "PBEsol": 0.322, "RPBE": 0.239}, "Ehrlich–Schwoebel barrier, by a hop": {"r²SCAN+rVV10": 0.275, "PBEsol": 0.268, "RPBE": 0.196}, "energy at the step's foot, from the terrace": {"r²SCAN+rVV10": -0.378, "PBEsol": -0.41, "RPBE": -0.208}, "adsorption energy at the step's foot": {"r²SCAN+rVV10": -3.36, "PBEsol": -3.347, "RPBE": -2.355}}, "agreement_between_methods": ["The barrier for hopping along the step's foot spans 0.082 eV among these 3 methods, or 22% of their mean size.", "The adsorption energy at the step's foot spans 1.005 eV among these 3 methods, or 33% of their mean size.", "They agree on the sign of each energy that more than one of them gives."], "rates_per_second": {"about": "At 25, 100, 250 and 400 °C, for crossing one copy of that saddle from the site that its barrier counts from, by transition-state theory with no tunnelling or recrossing. Every method takes r²SCAN+rVV10's prefactors, which treat the adatom alone, on a held slab, as a quantum harmonic oscillator. The prefactors haven't been checked against measurements, and an error of 0.1 eV in a barrier changes a rate 49-fold at 25 °C and 5.6-fold at 400 °C.", "hopping on the terrace": {"prefactor": "1.3e12, 1.3e12, 1.3e12, 1.3e12 (from vibrations of 1.6, 1.7 and 4.1 THz at the site, and 2.1 and 4.2 THz across the saddle)", "note": "The barrier is under 3 kT from 25 °C in RPBE, and from 100 °C in r²SCAN+rVV10, and from 250 °C in PBEsol. The motion is then no longer by separate hops, and the rate is only a scale.", "r²SCAN+rVV10": "3.8e10, 7.7e10, 1.7e11, 2.7e11", "PBEsol": "2.4e10, 5.4e10, 1.3e11, 2.2e11", "RPBE": "8.2e10, 1.4e11, 2.7e11, 3.8e11", "fastest_over_slowest": "3.3, 2.6, 2, 1.7"}, "hopping along the step's foot": {"prefactor": "1.3e12, 1.3e12, 1.3e12, 1.3e12 (from vibrations of 1.7, 2.5 and 3.9 THz at the site, and 3.3 and 3.7 THz across the saddle)", "r²SCAN+rVV10": "5.0e5, 9.7e6, 2.9e8, 1.9e9", "PBEsol": "1.6e5, 3.9e6, 1.5e8, 1.1e9", "RPBE": "3.9e6, 5.0e7, 9.3e8, 4.7e9", "fastest_over_slowest": "24, 13, 6.2, 4.1"}, "descending by a hop": {"prefactor": "9.2e11, 9.3e11, 9.3e11, 9.3e11 (from vibrations of 1.3, 1.7 and 4.1 THz at the site, and 2.4 and 4.1 THz across the saddle)", "r²SCAN+rVV10": "5.5e6, 6.2e7, 9.8e8, 4.5e9", "PBEsol": "3.3e6, 4.1e7, 7.3e8, 3.6e9", "RPBE": "8.4e7, 5.5e8, 4.6e9, 1.5e10", "fastest_over_slowest": "25, 13, 6.3, 4.2"}}, "sites_and_saddles_in_r²SCAN+rVV10": {"terrace site": {"nearest_neighbours_A": "1 Re at 2.75, 2 Re at 2.77", "distance_beyond_the_edge's_row_A": -3.86, "height_over_the_edge's_row_A": 2.33, "most_displaced_atom_of_the_slab": "Re, by 0.05 Å", "adatom's_Bader_charge_e": -0.02, "adatom's_Hirshfeld_moment_muB": 0.0, "change_in_the_work_function_eV": -0.32, "atoms_around_the_adatom_A": "Ag 0.00 0.00 0.00; Re 0.00 2.06 -1.81; Re -1.39 -0.26 -2.39; Re 1.39 -0.26 -2.39; Re 0.00 -2.56 -2.92; Re -2.75 2.04 -1.85; Re 2.75 2.04 -1.85"}, "saddle on the terrace": {"energy_over_the_terrace_site_eV": 0.091, "nearest_neighbours_A": "1 Re at 2.69, 1 Re at 2.71", "distance_beyond_the_edge's_row_A": -3.45, "height_over_the_edge's_row_A": 2.38, "most_displaced_atom_of_the_slab": "Re, by 0.05 Å", "adatom's_Bader_charge_e": 0.0, "adatom's_Hirshfeld_moment_muB": 0.0, "change_in_the_work_function_eV": -0.32, "adatom's_rough_share_of_the_motion_along_the_path": 0.98, "atoms_around_the_adatom_A": "Ag 0.00 0.00 0.00; Re 0.75 1.68 -1.97; Re -0.66 -0.65 -2.55; Re -2.01 1.64 -1.96; Re 2.10 -0.63 -2.51; Re -0.64 3.90 -1.53; Re -3.40 -0.63 -2.54"}, "site at the brink": {"energy_over_the_terrace_site_eV": 0.058, "nearest_neighbours_A": "2 Re at 2.75, 1 Re at 2.84", "distance_beyond_the_edge's_row_A": -1.6, "height_over_the_edge's_row_A": 2.36, "most_displaced_atom_of_the_slab": "Re, by 0.04 Å", "adatom's_Bader_charge_e": -0.04, "adatom's_Hirshfeld_moment_muB": 0.0, "change_in_the_work_function_eV": -0.28, "atoms_around_the_adatom_A": "Ag 0.00 0.00 0.00; Re 1.39 -0.17 -2.37; Re -1.40 -0.17 -2.37; Re 0.00 2.08 -1.93; Re 0.00 -2.45 -2.94; Re 2.75 2.09 -1.93; Re -2.76 2.09 -1.93"}, "saddle of the descent by a hop": {"energy_over_the_terrace_site_eV": 0.367, "nearest_neighbours_A": "2 Re at 2.68", "distance_beyond_the_edge's_row_A": 1.36, "height_over_the_edge's_row_A": 1.84, "most_displaced_atom_of_the_slab": "Re, by 0.07 Å", "adatom's_Bader_charge_e": -0.12, "adatom's_Hirshfeld_moment_muB": 0.0, "change_in_the_work_function_eV": -0.23, "adatom's_rough_share_of_the_motion_along_the_path": 1.0, "atoms_around_the_adatom_A": "Ag 0.00 0.00 0.00; Re -1.43 -0.90 -2.07; Re 1.43 -0.90 -2.07; Re 0.00 0.50 -3.80; Re 0.00 -3.15 -2.57; Re 1.38 2.83 -3.48; Re -1.38 2.83 -3.48; Re 4.13 -0.91 -2.10; Re 2.75 0.49 -3.82; Re -2.75 0.49 -3.82"}, "site at the step's foot": {"energy_over_the_terrace_site_eV": -0.378, "nearest_neighbours_A": "1 Re at 2.75, 1 Re at 2.88, 1 Re at 2.89, 1 Re at 2.90, 1 Re at 2.91", "distance_beyond_the_edge's_row_A": 2.55, "height_over_the_edge's_row_A": 0.23, "most_displaced_atom_of_the_slab": "Re, by 0.04 Å", "adatom's_Bader_charge_e": -0.06, "adatom's_Hirshfeld_moment_muB": 0.0, "change_in_the_work_function_eV": -0.12, "atoms_around_the_adatom_A": "Ag 0.00 0.00 0.00; Re 0.01 -1.05 -2.54; Re -1.37 1.32 -2.16; Re 1.40 1.32 -2.16; Re -1.38 -2.42 -0.79; Re 1.41 -2.42 -0.79; Re -2.74 -1.03 -2.51; Re 2.77 -1.03 -2.51; Re 0.01 3.62 -1.64"}, "saddle along the step's foot": {"energy_over_the_terrace_site_eV": 0.001, "nearest_neighbours_A": "1 Re at 2.67, 1 Re at 2.69, 2 Re at 3.07", "distance_beyond_the_edge's_row_A": 2.57, "height_over_the_edge's_row_A": 0.32, "most_displaced_atom_of_the_slab": "Re, by 0.11 Å", "adatom's_Bader_charge_e": 0.01, "adatom's_Hirshfeld_moment_muB": 0.0, "change_in_the_work_function_eV": -0.14, "adatom's_rough_share_of_the_motion_along_the_path": 0.98, "atoms_around_the_adatom_A": "Ag 0.00 0.00 0.00; Re 0.00 1.35 -2.30; Re 0.00 -2.54 -0.88; Re 1.37 -1.03 -2.55; Re -1.37 -1.03 -2.55; Re 2.76 -2.43 -0.87; Re -2.76 -2.43 -0.87; Re 2.75 1.31 -2.26; Re -2.75 1.31 -2.26"}}, "clean_surface": {"work_function_eV": {"r²SCAN+rVV10": 4.77, "PBEsol": 4.76, "RPBE": 4.51}}, "free_atom": {"moment_muB": {"r²SCAN+rVV10": 1.0, "PBEsol": 1.0, "RPBE": 1.0}}, "run_times": ["r²SCAN+rVV10 relaxation of a bulk metal in the DFT code (2 atoms): 15 s on 8 vCPUs (AMD EPYC).", "r²SCAN+rVV10 relaxation of a clean slab (108 atoms): 2,513 s on 16 vCPUs (AMD EPYC 9755).", "search for sites and paths on the learned potential PET-MAD-S v1.6.0 (109 atoms): 374 s on 8 vCPUs (AMD EPYC).", "r²SCAN+rVV10 single points that steer the search in the DFT code, 5 runs (109 atoms): 19 to 28 s each on one H100.", "search for sites and paths on the learned potential PET-OMAD-S v1.0.0, corrected to the DFT points so far, 5 runs (109 atoms): 160 to 351 s each on 8 vCPUs (AMD EPYC, Intel Xeon).", "r²SCAN+rVV10 points that settle a minimum, and its search for lower states, in the DFT code, 5 runs (109 atoms): 58 to 88 s each on one H100.", "r²SCAN+rVV10 points that settle a saddle, and its search for lower states, in the DFT code, 4 runs (109 atoms): 66 to 180 s each on one H100.", "r²SCAN+rVV10 single point of a clean slab, with the search for lower states, in the DFT code (108 atoms): 2,092 s on 16 vCPUs (AMD EPYC 9755).", "r²SCAN+rVV10 states of a free atom in the DFT code (1 atoms): 28 s on 8 vCPUs (AMD EPYC).", "r²SCAN+rVV10 single points for the adatom's vibrations in the DFT code, 6 runs (109 atoms): 29 to 55 s each on one H100.", "PBEsol relaxation of a bulk metal in the DFT code (2 atoms): 9 s on 8 vCPUs (AMD EPYC).", "PBEsol relaxation of a clean slab, 2 runs (108 atoms): 116 to 790 s each on 16 vCPUs (AMD EPYC, AMD EPYC 9755).", "PBEsol single point of a clean slab, with the search for lower states, in the DFT code (108 atoms): 512 s on 16 vCPUs (AMD EPYC).", "PBEsol states of a free atom in the DFT code (1 atoms): 9 s on 8 vCPUs (AMD EPYC).", "PBEsol points that settle a minimum, and its search for lower states, in the DFT code, 3 runs (109 atoms): 33 to 37 s each on one H100.", "PBEsol points that settle a saddle, and its search for lower states, in the DFT code, 3 runs (109 atoms): 45 to 63 s each on one H100.", "RPBE relaxation of a bulk metal in the DFT code (2 atoms): 8 s on 8 vCPUs (AMD EPYC).", "RPBE relaxation of a clean slab, 2 runs (108 atoms): 121 to 845 s each on 16 vCPUs (AMD EPYC, AMD EPYC 9755).", "RPBE single point of a clean slab, with the search for lower states, in the DFT code (108 atoms): 647 s on 16 vCPUs (AMD EPYC).", "RPBE states of a free atom in the DFT code (1 atoms): 10 s on 8 vCPUs (AMD EPYC).", "RPBE points that settle a minimum, and its search for lower states, in the DFT code, 3 runs (109 atoms): 32 to 39 s each on one H100.", "RPBE points that settle a saddle, and its search for lower states, in the DFT code, 3 runs (109 atoms): 40 to 81 s each on one H100."]}